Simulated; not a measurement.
{"formula": "Ba3NbO6", "space_group": "P1", "property": "magnetic ground state among collinear orders", "method": {"name": "r²SCAN", "program": "dft", "known_error": "On insulators without a U in our tests, it told rightly whether a magnet has a net moment or is an antiferromagnet in 124 of 135, missed measured ordered moments by 0.4 μB on average, and gave an order to 9 of 22 that really have none. Its competing phases and elements may have used one too. Put on one zero, their energies agreed within 0.13 meV per atom in nine of ten, but about one magnetic run in fifty ended in another state."}, "notes": ["The moments are spins alone, and a site's is that within a sphere whose radius is about 0.4 of its atom's shortest bond.", "A label such as O2 counts that element's sites, in the structure's order.", "Where the moments lie on non-metals, the gap in r²SCAN can be far narrower than a hybrid functional's."], "caution": "Some of these results are doubtful; see the notes after them.", "structure": {"cell": {"a": 6.105, "b": 6.125, "c": 6.422, "alpha": 61.35, "beta": 61.5, "gamma": 61.22}, "sites": [["Ba", "1a", 0, 0, 0], ["Ba", "1a", 0.2155, 0.2688, 0.2811], ["Ba", "1a", 0.4578, 0.5027, 0.5597], ["Nb", "1a", 0.7297, 0.7628, 0.754], ["O", "1a", 0.4335, 0.9141, 0.6162], ["O", "1a", 0.4518, 0.6162, 0.1041], ["O", "1a", 0.5121, 0.0171, 0.9593], ["O", "1a", 0.8624, 0.4571, 0.6536], ["O", "1a", 0.9048, -0.0029, 0.4729], ["O", "1a", 0.9976, 0.594, 0.9234]], "relaxed_in": "r²SCAN", "starting_structure": "a calculated one from the Alexandria database"}, "values": {"magnetic_order": "ferromagnetic", "kind_of_order_is_decided_in_this_method": false, "net_moment_μB_per_formula_unit": 1.0, "magnetisation_T": 0.067, "site_moments_μB": {"O2": 0.53, "O3": 0.4}, "list_of_orders": [{"order": "parallel spins", "energy_meV_per_magnetic_atom": 0}, {"order": "spins opposed in all of the O2–O3 pairs at 4.01 Å, none at 5.01 Å and none at 5.40 Å", "energy_meV_per_magnetic_atom": 0.1}, {"order": "spins opposed in none of the O2–O3 pairs at 4.01 Å, none at 5.01 Å and all at 5.40 Å", "energy_meV_per_magnetic_atom": 0.5}, {"order": "spins opposed in all of the O2–O3 pairs at 4.01 Å, none at 5.01 Å and all at 5.40 Å", "energy_meV_per_magnetic_atom": 0.5}]}, "ground_state": {"method": "r²SCAN", "program": "dft", "energy_above_hull_meV_per_atom": 93}, "notes_on_the_results": {"notes": ["By their coarse meshes of k-points, the list's energies can be several meV off.", "The lowest orders that were compared lie within 1 meV per magnetic atom of each other, so in this method the crystal would order only below about 10 K, if at all, unless other pairs of spins couple more strongly.", "The magnetic order is undecided, since the lowest states are too close to rank with confidence. One of them has opposed spins and no net moment, and the values are for another.", "This is the lowest state found from 16 collinear starts. The list's distances and energies, per magnetic atom, are from rougher runs with fewer k-points, on the structure relaxed from parallel spins. With the full k-points, and relaxed only where that promised a gain, the best other state lies 0.2 meV per magnetic atom higher. The gap depends on the order: in r²SCAN and on the same k-points, another state, with opposed spins and no net moment, has a gap that is 0.05 eV wider. The list leaves out further states, from +0.8 up. The atoms that count as magnetic here are 1/3 of the O."]}}